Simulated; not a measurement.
{"formula": "KTlSnTe2", "space_group": "C2/m", "property": "Bader charges", "method": {"name": "r²SCAN+rVV10, with Bader's analysis of the density", "program": "our DFT code", "known_error": "In our tests on over 100 crystals, our DFT code's and VASP's mean charges of an element differed by 0.01 e in the median, and by about 0.3 e at most, in perchlorates, where our DFT code's match a calculation with all the electrons."}, "notes": ["Sites are numbered by element in the order of the structure's list, and are given only where an element's atoms differ by 0.05 e or more.", "A Bader charge is not an oxidation state: in a salt it's usually smaller, and in an alloy it also counts how the atoms share the space.", "Our own script averages the atoms' charges, and gives any maximum of the density on a bond between two like atoms of a non-metal or metalloid to those atoms.", "The values leave out spin–orbit coupling."], "caution": "The crystal's structure or ground state is in some doubt; see the notes after the results.", "structure": {"cell": {"a": 16.708, "b": 5.36, "c": 9.326, "beta": 116.15}, "sites": [["K", "4i", 0.1173, 0, 0.2998], ["Tl", "4i", 0.2622, 0, 0.8009], ["Sn", "4i", 0.4482, 0, 0.2494], ["Te", "4i", 0.1205, 0, 0.928], ["Te", "4i", 0.3545, 0, 0.442]], "relaxed_in": "r²SCAN+rVV10", "starting_structure": "a calculated one from the Alexandria database"}, "values": {"mean_charges_e": {"K": 0.79, "Tl": 0.35, "Sn": 0.58, "Te": -0.86}, "charges_of_unlike_sites_e": {"Te1": -0.83, "Te2": -0.89}, "mean_basin_volumes_Å3": {"K": 22.2, "Tl": 35.0, "Sn": 33.5, "Te": 47.7}}, "ground_state": {"method": "r²SCAN+rVV10", "program": "our DFT code", "energy_above_hull_meV_per_atom": 92, "magnetic_order": "none"}, "notes_on_the_results": {"notes": ["The remaining notes are on the crystal's structure and ground state.", "In r²SCAN+rVV10, a gap as narrow as this crystal's is often half the real one, or less."]}, "run_times": {"this_property": ["Our DFT code, r²SCAN+rVV10 single point with Bader charges (10 atoms, 108 k-points): 19 s on 16 vCPUs (Intel Xeon)."]}}